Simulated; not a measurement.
{"formula": "ScAsS3", "space_group": "Pnma", "property": "point defect", "of": {"defect": "interstitial As"}, "method": {"name": "HSE06 supercell at one k-point, with the atoms held where r²SCAN+rVV10 left them after a search in PBEsol, and corrected for its size", "program": "VASP 6.6.1, with our DFT code for the band gap and the permittivities, and pydefect 0.10.1 for the correction"}, "notes": ["Charges from +3 to +1 were calculated, in a supercell of 60 atoms whose images lie 9.5 Å apart. There, at one mean-value k-point, away from Γ, VASP relaxed twelve defect structures with PBEsol, and then, with r²SCAN+rVV10, the best at each charge that the defect held. A relaxation stops, often at its first step in the second functional, once it is predicted to gain under 4 meV more in the first or 8 meV in the second, and that gain is counted. One that runs out of steps may have up to 50 meV left. The size correction (after Kumagai and Oba) uses a static permittivity of 14 to 21 by axis.", "The search stops at a charge of +3, though the defect has more electrons to lose. So a level may be missing where the Fermi level is low.", "Only its likeliest places were calculated, so a lower one may have been missed. Only the nearest neighbours are listed, so longer bonds may be left out."], "caution": "Some of these results are doubtful; see the notes after them.", "structure": {"cell": {"a": 9.532, "b": 3.614, "c": 12.889}, "sites": [["Sc", "4c", 0.1503, 0.25, 0.0364], ["As", "4c", 0.0607, 0.25, 0.639], ["S", "4c", 0.1624, 0.25, 0.478], ["S", "4c", 0.304, 0.25, 0.2062], ["S", "4c", 0.4926, 0.25, 0.6183]], "relaxed_in": "r²SCAN+rVV10", "starting_structure": "a calculated one from the Alexandria database"}, "values": {"host_band_gap_eV": 1.59, "stable_charges": null, "transition_levels": [{"charges": "+3/+1", "above_valence_band_eV": null, "below_conduction_band_eV": null}, {"charges": "+1/0", "above_valence_band_eV": null, "below_conduction_band_eV": null}]}, "ground_state": {"method": "r²SCAN+rVV10", "program": "our DFT code", "energy_above_hull_meV_per_atom": 48, "magnetic_order": "none"}, "notes_on_the_results": {"notes": ["VASP then ran HSE06 on two of the defect's structures and on the perfect cell, with the atoms held. Those are the states that were stable in r²SCAN or might become so, and the hybrid hasn't tested any other charge. The valence-band top is the perfect cell's highest level, moved by r²SCAN's step from its k-point to the true top, and the gap of 1.6 eV is HSE06's by our DFT code.", "The study in r²SCAN has these doubts. No charge more negative than +1 was calculated. The defect may rearrange again to take more carriers, so which of those are stable isn't known. The hybrid ran only on its structures, so a level beside a charge of 0 isn't settled here either.", "As the Fermi level rises through the gap, the defect's charge seems to go from +3 to +1, then 0. (+3/+1) isn't settled: at a charge of +2, the search for a trapped electron found only one that has at most a quarter of its orbital on any one atom, and whose depth this method can't give. Whatever that state's energy, the charges +3 and +1 cross 1.26 eV above the valence-band top and 0.33 eV below the conduction-band bottom. The charge of +1 may not be stable at all, since the state at a charge of +2 may lie lower. (+1/0) isn't settled: at a charge of 0, its electron might trap itself in so polar a crystal, and no distortion that would trap it was calculated. It isn't known whether the defect can turn negative.", "Counting from the valence-band top, the study from r²SCAN+rVV10's energies, in the same gap, has (+3/+1) unsettled at 1.20 eV; (+1/0) not settled. Not all of that study's levels are settled.", "At a charge of +3, it has 3 S at 2.29 to 2.36 Å, and 2 As atoms have moved 0.9 Å away from it. At a charge of +1, it has 2 S at 2.23 to 2.36 Å and 1 As at 2.62 Å, and 2 As atoms have moved 0.6 to 0.8 Å away from it.", "The remaining notes are on the crystal's structure and ground state.", "At its size, the gap in r²SCAN+rVV10 is typically 20 to 40% too narrow, by our tests, and can be under half the real one."], "on_the_method": {"known_error": "This sort of defect wasn't checked systematically, but donors' levels deeper than 0.1 eV were 0.3 eV from measured ones on average, and anion vacancies' 0.5 eV."}}, "run_times": {"this_property": ["Our DFT code, r²SCAN single point, 2 runs (20 atoms): 14 s (20 k-points) and 29 s (84 k-points) on 4 vCPUs (AMD EPYC).", "Our DFT code, r²SCAN single point with band energies (20 atoms, 20 k-points, bands at 66 k-points): 11 s on 16 vCPUs (AMD EPYC).", "Our DFT code, r²SCAN single point with band energies, 5 runs (20 atoms): from 13 s (20 k-points, bands at 5 k-points) to 19 s (20 k-points, bands at 14 k-points) on 4 vCPUs (AMD EPYC), summing to 83 s.", "Our DFT code, HSE06 single point with band energies (20 atoms, 48 k-points, bands at 2 k-points): 2.0 min on 32 vCPUs (AMD EPYC).", "Our DFT code, r²SCAN DFPT Γ-point phonons, permittivity and Born charges with their ground state (20 atoms, 60 k-points, further k-points of its own for the field's response): 2.6 min on 16 vCPUs (AMD EPYC).", "pydefect, finite-size charge corrections, 21 runs: 2 to 4 s each on 4 vCPUs, summing to 52 s.", "Its runs, timed or not, include those on the perfect crystal, and the semilocal search for the defect's structures."]}}